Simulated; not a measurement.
{"molecule": "SiMe3Cl", "what": "The cross section and rate for the ionisation of chlorotrimethylsilane by electrons, with its polarisability, in the gas", "formula": "C3H9ClSi", "ligands": {"Me": "methyl"}, "about": "Each species is calculated as one molecule in vacuum, in its lowest form found. Molecules are chosen to fill series, and some have never been made.", "series": ["The ions of MMe3Cl, in the gas", "The ions of SiClX3, in the gas", "The ions of SiMe3X, in the gas", "The ions of SiMeₙCl, in the gas", "The ions of SiMe₄₋ₙClₙ, in the gas"], "method": {"structure": "The lowest form found of the neutral, a singlet, from starts that the learned potential OrbMol-v2 proposed. It was relaxed in ωB97X-D3(BJ), in PySCF.", "cross_section": "The binary-encounter-Bethe (BEB) model of Kim and Rudd (Phys. Rev. A 50, 3954), a formula with no fitted constant, on the binding and kinetic energies of Hartree–Fock orbitals from PySCF 2.15.1. Those are in def2-TZVP. The level with the largest share (96%) of the orbital that ωB97X-D3(BJ)'s ion lacks is moved to ωB97M-V's vertical ionisation energy, as is any that lies above that, and the others keep Hartree–Fock's energies, which are often too deep. The rates depend strongly on those levels, so they're rougher than the peak. It's the total over all the ions that a collision gives, but leaves out excitation followed by autoionisation. Orbitals of like energies are listed together. Atoms beyond Ne have that basis uncontracted, and SBKJC core potentials, after Huo and Kim (Chem. Phys. Lett. 319, 576). Ionisation from those cores is left out.", "on_G₀W₀'s_levels": "The same sum, on ωB97X-D3(BJ)'s orbitals in that basis, with their binding energies from PySCF's G₀W₀ (density-fitted, by analytic continuation), and with no level moved. Each estimates a band of the photoelectron spectrum, without spin–orbit coupling, though beyond about 20 eV a real band often breaks up into satellites. Levels that DFT puts deeper than 40 eV only keep DFT's energies, and are marked so. A level's make-up is Löwdin's, in the free atoms' orbitals.", "dipole_and_polarisability": "ωB97M-V without its VV10 term, in PySCF, with all electrons in x2c-TZVPPall and diffuse functions. The polarisability is the electronic part alone, from the dipole in small static fields."}, "checks_against_measurements": ["On 13 measured peak cross sections of main-group molecules (etchants, CO2 and halides of Si, Ga, Ge and Sn), BEB on Hartree–Fock's levels is off by a mean of 1.54 Å² (20.6%), and it misses the limits that were set beforehand (20% in values, 50% in their differences, and 85% of those with the right sign). Its mean signed error is -9.8%, and its largest is 3.71 Å². Its differences between related molecules are 38% off, and 10 of the 11 that are clearly not zero have the right sign. On those 13, BEB on G₀W₀'s levels is off by 22.7%, and misses the limits too. On 7 more (alcohols, oxides of nitrogen and C2H2), which are too few to judge, the two are off by 12.5% and 20.6%, or 16.1% and 19.5% with a rough value for SiMe4.", "The rates, and the cross sections away from the peak, aren't checked.", "On 240 measured photoelectron bands up to 20 eV, of 50 small closed-shell molecules with no metal (matched in order), G₀W₀ is off by a mean of 0.24 eV (1.6%) and at most 1.0 eV, which passes the limit of 3% that was set beforehand. On 58 measured first bands of closed shells, many with heavy atoms, G₀W₀ is off by a mean of 0.15 eV (1.3%) and at most 0.5 eV, which passes the limit of 3% that was set beforehand. Radicals' aren't checked.", "On 16 measured polarisabilities (of hydrides, halides, three metallocenes and OsO4), ωB97M-V is off by a mean of 0.31 Å³ (3.6%), which passes the limit of 6% that was set beforehand, as do its trends. It had no case like this one, so this counts as unchecked."], "vertical_ionisation_energy_eV": {"ωB97M-V": 10.55, "PBE0-D3(BJ)": 10.24, "r²SCAN-D4": 10.04, "B2GP-PLYP-D3(BJ)": 10.52, "CCSD(T)": 10.74}, "Hartree–Fock_orbitals_[binding_eV,kinetic_eV,electrons]": [[11.6, 27.6, 4, "moved to the ionisation energy"], [12.9, 24.6, 4], [13.2, 25.5, 2], [14.7, 26.8, 2], [15.1, 25.3, 4], [15.7, 23.4, 6], [17.6, 19.9, 2], [25.4, 33.0, 4], [26.4, 28.6, 2], [29.4, 14.0, 2], [305.0, 435.9, 6]], "BEB_cross_section_Å²": {"12 eV": 0.369, "15 eV": 1.61, "20 eV": 5.22, "30 eV": 10.3, "50 eV": 14.3, "70 eV": 15.0, "100 eV": 14.4, "200 eV": 11.2, "500 eV": 6.43, "1000 eV": 3.86}, "its_peak": {"eV": 70, "Å²": 15.0}, "BEB_rate_coefficient_for_Maxwellian_electrons_m³_per_s": {"kT = 2 eV": {"value": 2.6e-16, "with_the_methods'_highest_and_lowest_ionisation_energies": [2.4e-16, 3.3e-16]}, "kT = 3 eV": {"value": 2.4e-15, "with_the_methods'_highest_and_lowest_ionisation_energies": [2.3e-15, 2.8e-15]}, "kT = 5 eV": {"value": 1.8e-14, "with_the_methods'_highest_and_lowest_ionisation_energies": [1.7e-14, 1.9e-14]}, "kT = 10 eV": {"value": 1e-13, "with_the_methods'_highest_and_lowest_ionisation_energies": [9.9e-14, 1.1e-13]}}, "on_G₀W₀'s_levels": {"G₀W₀_levels_[binding_eV,kinetic_eV,electrons,make-up]": [[10.9, 28.1, 4, "49% Cl 3p, 38% C 2p"], [12.2, 25.1, 4, "43% Cl 3p, 34% C 2p"], [12.5, 25.8, 2, "55% Cl 3p, 25% C 2p"], [13.9, 27.4, 2, "59% C 2p, 39% H 1s"], [14.3, 25.7, 4, "58% C 2p, 36% H 1s"], [14.8, 23.6, 6, "57% C 2p, 31% H 1s"], [16.3, 20.3, 2, "39% C 2p, 21% Si 3s"], [22.4, 33.9, 4, "52% C 2s, 37% H 1s"], [23.2, 28.7, 2, "46% C 2s, 30% H 1s"], [24.9, 14.1, 2, "76% Cl 3s"], [279.1, 435.5, 6, "99% C 1s", "DFT's"]], "BEB_cross_section_Å²": {"12 eV": 0.254, "15 eV": 1.89, "20 eV": 5.95, "30 eV": 11.5, "50 eV": 15.6, "70 eV": 16.3, "100 eV": 15.6, "200 eV": 12.0, "500 eV": 6.86, "1000 eV": 4.11}, "its_peak": {"eV": 69, "Å²": 16.3}, "BEB_rate_coefficient_for_Maxwellian_electrons_m³_per_s": {"kT = 2 eV": 2.7e-16, "kT = 3 eV": 2.7e-15, "kT = 5 eV": 2e-14, "kT = 10 eV": 1.1e-13}, "agreement": "Its first level, at 10.90 eV, is 3% above ωB97M-V's vertical ionisation energy without its spin–orbit shift. Its peak is 9% above that on Hartree–Fock's levels, and its rate at kT = 3 eV is 11% above theirs."}, "in_ωB97M-V": {"dipole_moment_D": 2.2, "mean_polarisability_Å³": 11.6}, "atoms_in_ωB97X-D3(BJ)_Å": "Si 0.000 0.000 0.000; C 1.772 -0.124 0.553; H 2.289 0.839 0.406; H 1.832 -0.388 1.620; H 2.309 -0.894 -0.022; C -0.947 1.240 1.013; H -0.522 2.249 0.881; H -2.005 1.270 0.708; H -0.906 0.986 2.084; C -0.124 0.366 -1.820; H -1.176 0.389 -2.145; H 0.329 1.346 -2.047; H 0.400 -0.401 -2.411; Cl -0.877 -1.858 0.319", "run_times": ["ωB97X-D3(BJ) relaxations of a neutral species, with its vibrations, and its single points in four functionals and with spin–orbit coupling, and its ions at that structure, its Hartree–Fock orbitals and its dipole in small fields, in PySCF (14 atoms): 573 s on 4 vCPUs (AMD EPYC).", "ωB97X-D3(BJ) single points of a neutral and its cation, with the neutral's Hartree–Fock orbitals and G0W0 levels, in PySCF (14 atoms): 77 s on 4 vCPUs (Intel Xeon)."]}